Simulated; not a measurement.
{"formula": "K2NaZn2H5C4O14", "space_group": "P2_1/c", "property": "spin–orbit splittings at the band edges", "method": {"name": "r²SCAN with spin–orbit coupling", "program": "dft", "known_error": "In our tests on 11 semiconductors with no atom heavier than tellurium, r²SCAN's split-off energies were typically 5% under the measured ones (in Carrier and Wei, arXiv:cond-mat/0403409), while its gaps are usually too narrow, and its spin splittings have had only one test against measurement (Sakano et al., arXiv:1205.3005)."}, "notes": ["The bands, and so the gap, were made self-consistent with spin–orbit coupling, with no atom moved.", "The crystal has an inversion, which with time reversal keeps every level twofold, so no band's spins are split.", "The remaining notes are on the crystal's structure and ground state.", "The gap in r²SCAN+rVV10 is typically 20 to 30% too narrow, by our tests."], "values": {"r²SCAN_gap_without_the_coupling_eV": 5.07, "r²SCAN_gap_with_the_coupling_eV": 5.07, "valence_top_at": "Γ", "conduction_bottom_at": "Γ", "valence_spin_splitting_meV": 0, "valence_spin_splitting_coefficient_α_eV_Å": 0, "conduction_spin_splitting_meV": 0, "conduction_spin_splitting_coefficient_α_eV_Å": 0}, "structure": {"cell": {"a": 5.139, "b": 10.779, "c": 11.408, "beta": 113.76}, "sites": [["K", "4e", 0.0375, 0.1636, 0.5757], ["Na", "2a", 0, 0, 0], ["Zn", "4e", 0.3288, 0.6066, 0.2949], ["H", "2d", 0.5, 0, 0.5], ["H", "4e", 0.0572, 0.6938, 0.6819], ["H", "4e", 0.3804, 0.6616, 0.7301], ["C", "4e", 0.2873, 0.0769, 0.3197], ["C", "4e", 0.4244, 0.1286, 0.933], ["O", "4e", 0.0596, 0.065, 0.3383], ["O", "4e", 0.2093, 0.1705, 0.9482], ["O", "4e", 0.2445, 0.7064, 0.7569], ["O", "4e", 0.2864, 0.1164, 0.2138], ["O", "4e", 0.3317, 0.6209, 0.4705], ["O", "4e", 0.4048, 0.0907, 0.8221], ["O", "4e", 0.4691, 0.5477, 0.0892]], "relaxed_in": "r²SCAN+rVV10", "starting_structure": "a measured one from the Crystallography Open Database"}, "ground_state": {"method": "r²SCAN+rVV10", "program": "dft", "energy_above_hull_meV_per_atom": 0, "magnetic_order": "none"}, "notes_on_the_results": {"notes": ["Without the coupling, neither edge is a threefold level that lies clear of the other bands, so no split-off energy is given."]}, "run_times": {"this_property": ["r²SCAN single point, 2 runs (56 atoms): 10 s (20 k-points) and 18 s (72 k-points) on 16 vCPUs (AMD EPYC).", "r²SCAN single point with band energies, 2 runs (56 atoms, 20 k-points): 11 s (bands at 5 k-points) and 23 s (bands at 54 k-points) on 16 vCPUs (AMD EPYC).", "r²SCAN+SOC single point with band energies (56 atoms, 20 k-points, with a search for the band edges over many further k-points): 49 s on 16 vCPUs (AMD EPYC).", "Together these used 30 vCPU-minutes."]}}